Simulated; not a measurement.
{"formula": "La4PtAg3", "space_group": "P4/mmm", "property": "plasma frequency and Fermi velocity", "method": {"name": "r²SCAN", "program": "The DFT code and BoltzTraP2 26.3.1", "known_error": "In our tests on 28 metals, its plasma frequencies missed the measured ones by 13% in the median and were mostly too high, most of all in the magnets Fe and FeSn, at 1.7 and 2.6 times the measured."}, "notes": ["BoltzTraP2 interpolated the bands from 637 irreducible k-points. The sums over the Fermi surface are at 300 K, without spin–orbit coupling. The plasma frequency is Drude's, unscreened. All electrons are taken to have one mean free path λ, which isn't calculated. Correlations that make electrons heavier are left out."], "values": {"plasma_frequency_eV": 4.4, "rms_fermi_velocity_1e5_m_per_s": 4.76, "resistivity_times_mean_free_path_1e-16_ohm_m2": 13.0, "lowest_plasma_frequency_eV": 4.02, "highest_plasma_frequency_eV": 4.57, "resistivity_times_mean_free_path_along_best_axis_1e-16_ohm_m2": 11.9, "resistivity_times_mean_free_path_along_worst_axis_1e-16_ohm_m2": 16.3}, "structure": {"cell": {"a": 3.752, "c": 15.271}, "sites": [["La", "2g", 0, 0, 0.1123], ["La", "2g", 0, 0, 0.3717], ["Pt", "1c", 0.5, 0.5, 0], ["Ag", "1d", 0.5, 0.5, 0.5], ["Ag", "2h", 0.5, 0.5, 0.2473]], "relaxed_in": "r²SCAN", "starting_structure": "a calculated one from the Alexandria database"}, "ground_state": {"method": "r²SCAN", "program": "dft", "energy_above_hull_meV_per_atom": 44, "magnetic_order": "none"}, "notes_on_the_results": {"notes": ["The plasma frequency is 4.57 eV in the ab plane and 4.02 along c, with a root mean square of 4.40. On their own k-mesh, these sums have 0.88 states per eV and atom at the Fermi level.", "The resistivity times λ is 11.9 × 10⁻¹⁶ Ω m² in the ab plane and 16.3 along c, with a harmonic mean of 13.0."]}, "run_times": {"this_property": ["r²SCAN single point with band energies (8 atoms, 256 k-points, bands at 45 k-points): 21 s on 4 vCPUs (AMD EPYC).", "r²SCAN single point with band energies, 6 runs (8 atoms, 256 k-points): from 10 s (bands at 110 k-points) to 19 s (bands at 637 k-points) on 16 vCPUs (AMD EPYC), summing to 95 s.", "BoltzTraP2, band interpolation and Boltzmann transport, 4 runs (8 atoms): from 4 s (7 bands, 45 irreducible k-points) to 7 s (8 bands, 637 irreducible k-points) on 4 vCPUs (AMD EPYC), summing to 22 s.", "Together these used 28 vCPU-minutes."]}}